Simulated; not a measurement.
{"formula": "La5Ge3", "space_group": "P6_3/mcm", "property": "relaxed structure and ground state", "method": {"name": "MS2", "program": "VASP 6.6.1", "in_general": "The crystal is relaxed with density functional theory in VASP, a plane-wave PAW code, using MS2, a meta-GGA functional, with spin. DFT starts from a learned potential's guess (PET-MAD or PET-OMat) where that lies near the starting structure, and from the starting structure too where the guess goes far. A few collinear magnetic orders are tried wherever a moment survives, and the relaxation keeps the starting symmetry unless such an order lowers it. All this is at 0 K, for perfectly ordered crystals, without zero-point energy, spin–orbit coupling, a Hubbard U or long-range dispersion forces. VASP gives the energies, forces and stresses, and our own optimiser moves the atoms and the cell, with the stress corrected for the finite cutoff. In our tests, runs on one structure settled in states up to 0.17 eV per atom apart, and volumes were up to 8% too small.", "caveats": ["In our tests on magnetic metals, MS2's runs in VASP on one structure settled in states up to 0.17 eV per atom apart."]}, "values": {"volume_Å3_per_atom": 29.71, "density_g_per_cm3": 6.38, "formation_energy_eV_per_atom": -0.717, "band_gap_eV": 0.0, "magnetic_order": "ferromagnetic", "net_spin_moment_μB_per_formula_unit": 1.11, "largest_atomic_spin_moment_μB": 0.1}, "structure": {"cell": {"a": 8.954, "c": 6.846}, "sites": [["La", "4d", "1/3", "2/3", 0], ["La", "6g", 0.2486, 0, 0.25], ["Ge", "6g", 0.6069, 0, 0.25]], "relaxed_in": "MS2", "starting_structure": "a calculated one from the Materials Project", "before_relaxation": {"space_group": "P6_3/mcm", "cell": {"a": 9.016, "c": 6.963}, "sites": [["La", "4d", "1/3", "2/3", 0], ["La", "6g", 0.2494, 0, 0.25], ["Ge", "6g", 0.6082, 0, 0.25]]}}, "notes_on_the_results": {"notes": ["Relaxed La₅Ge₃: space group P6_3/mcm, 16 atoms in the primitive cell, 29.71 Å³ per atom, 6.38 g/cm³", "Neighbours: La1 has 6 Ge at 3.24 Å and 8 La (2 at 3.42 and 6 at 3.83 Å). La2 has 5 Ge (2 at 3.08, 1 at 3.21 and 2 at 3.66 Å) and 6 La (4 at 3.83 and 2 at 3.85 Å). Ge has 9 La (7 at 3.08 to 3.24 and 2 at 3.66 Å). The shortest Ge–Ge distance is 3.92 Å.", "Formation energy: −0.717 eV per atom, from double hcp La (space group P6_3/mmc) and Ge (space group Fd-3m).", "Magnetism: undecided, since the lowest states are too close to rank with confidence. One has no moments, and the results here are for another, which is ferromagnetic, with a net moment of 1.11 μB per formula unit (μ₀M = 0.054 T). The moments within atomic spheres, whose radii are about 0.4 of each atom's shortest bond and so grow with it, are La1 0.10, La2 0.08 μB. DFT often gives a metal weak moments that the real one lacks, so these may not be real.", "This is the lowest state found from seven collinear starts. On the structure relaxed from parallel spins, rougher runs with fewer k-points give the states these energies in meV per La: parallel, 0; no moments, +1.8. With the full k-points, and relaxed only where that promised a gain, the best other state lies 1.3 meV per La higher.", "Band gap (MS2): none, so it is a metal. The density of states at the Fermi level, averaged over about 0.1 eV, is 0.99 per eV per atom. Its spin polarisation is 10%, in favour of the majority spin."]}, "run_times": {"this_calculation": ["VASP, MS2 single point, 2 runs (16 atoms, light settings): 17 min (80 k-points) and 30 min (12 k-points, spin-polarised) on 4 vCPUs (AMD EPYC).", "VASP, MS2 single point, 9 runs: from 12 min (16 atoms, 80 k-points, spin-polarised, light settings) to 75 min (32 atoms, 48 k-points, spin-polarised, light settings) on 16 vCPUs, summing to 4.8 h.", "The learned potential PET-OMat, finite-difference Hessian to precondition DFT's relaxation (16 atoms): 11 s on 4 vCPUs (AMD EPYC).", "VASP, MS2 relaxation (16 atoms, 80 k-points, spin-polarised, 6 steps): 1.8 h on 16 vCPUs (AMD EPYC).", "VASP, MS2 single point with band energies (16 atoms, 150 k-points, bands at 35 k-points, spin-polarised): 2.9 h on 16 vCPUs (AMD EPYC).", "Together these used 156 vCPU-hours."]}}